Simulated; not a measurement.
{"formula": "Mg7Si4O14(OH)2", "space_group": "C2", "property": "the elastic constants, and the bulk, shear and Young's moduli", "method": {"name": "small strains, starting from the crystal as relaxed in PBE+D3", "program": "our DFT code", "run_in": "PBE+D3", "as_run": ["Our DFT code strained the relaxed crystal, in PBE+D3."], "by_quantity": ["elastic constant C₁₁, elastic constant C₁₂, elastic constant C₁₃, elastic constant C₃₃, elastic constant C₄₄, elastic constant C₆₆: PBE+D3; in the model cell's axes, which needn't be the real crystal's"], "in_general": "The cell is strained slightly along each independent direction, its atoms are relaxed, and the elastic constants are read from the stresses, in the ground state's own method and magnetic order. The moduli are Hill's means for a dense polycrystal at 0 K. They say how a perfect crystal gives at first, and nothing of when it yields or breaks. Our DFT code, VASP or ABINIT gives the forces and stresses, and our own scripts fit the constants to them. Outside our DFT code they also relax the atoms, and they correct VASP's stress for its cutoff.", "caveats": ["Real hydrous wadsleyite has its Mg vacancies mostly on one site, at random, with H on the O beside them. This is an ordered model of it."]}, "notes": ["Our DFT code strained the relaxed crystal, in PBE+D3."], "structure": {"cell": {"a": 10.229, "b": 11.634, "c": 5.682, "beta": 126.51}, "sites": [["Mg", "2a", 0, 0, 0], ["Mg", "2a", 0, 0.2676, 0], ["Mg", "2b", 0, -0.0087, 0.5], ["Mg", "4c", 0.221, 0.6334, 0.9803], ["Mg", "4c", 0.227, 0.3772, -0.0536], ["H", "4c", 0.0695, 0.1687, 0.4148], ["Si", "4c", 0.1372, 0.5043, 0.3815], ["Si", "4c", 0.1343, 0.7604, 0.3896], ["O", "4c", 0.011, 0.3988, 0.2528], ["O", "4c", 0.0037, 0.8681, 0.2516], ["O", "4c", 0.0174, 0.1286, 0.7665], ["O", "4c", 0.0337, 0.632, 0.286], ["O", "4c", 0.2491, 0.5061, 0.2586], ["O", "4c", 0.2516, 0.5085, 0.7445], ["O", "4c", 0.2438, 0.7529, 0.2687], ["O", "4c", 0.2475, 0.759, 0.7515]], "relaxed_in": "PBE+D3", "starting_structure": "a guess, made by putting two H in place of one Mg in eight in wadsleyite from the Crystallography Open Database"}, "values": {"bulk_modulus_in_GPa": 139, "shear_modulus_in_GPa": 90, "Young's_modulus_in_GPa": 221}, "notes_on_the_results": {"notes": ["Elastic constants in GPa (atoms relaxed under strains of about 1%, x along a and y in the plane of a and b): C₁₁ = 252, C₁₂ = 65.4, C₁₃ = 86.4, C₂₂ = 284, C₂₃ = 72.0, C₃₃ = 273, C₄₄ = 86.8, C₅₅ = 90.0, C₆₆ = 81.3, C₁₅ = −21.0, C₂₅ = 12.4, C₃₅ = −12.3, C₄₆ = 2.0.", "A polycrystal, by Hill's mean: bulk modulus 139 GPa, shear modulus 89.6 GPa, Young's modulus 221 GPa, Poisson's ratio 0.23."]}, "run_times": {"this_calculation": ["Our DFT code, PBE+D3 relaxation in a fixed cell for the elastic constants, 9 runs (29 atoms, 72 k-points): from 8 s (2 steps) to 50 s (5 steps) on 16 vCPUs, summing to 4.0 min."]}}